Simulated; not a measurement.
{"formula": "RbLuBeS3", "space_group": "Cmcm", "property": "Bader charges", "method": {"name": "r²SCAN, with Bader's analysis of the density", "program": "our DFT code", "known_error": "In our tests on over 100 crystals, our DFT code's and VASP's mean charges of an element differed by 0.01 e in the median, and by about 0.3 e at most, in perchlorates, where our DFT code's match a calculation with all the electrons."}, "notes": ["A Bader charge is not an oxidation state: in a salt it's usually smaller, and in an alloy it also counts how the atoms share the space.", "Our own script averages the atoms' charges, and gives any maximum of the density on a bond between two like atoms of a non-metal or metalloid to those atoms.", "The remaining notes are on the crystal's structure and ground state.", "The gap in r²SCAN is typically 20 to 30% too narrow, by our tests."], "structure": {"cell": {"a": 3.814, "b": 14.69, "c": 10.199}, "sites": [["Rb", "4c", 0, 0.2611, 0.25], ["Lu", "4a", 0, 0, 0], ["Be", "4c", 0, 0.5403, 0.25], ["S", "4c", 0, 0.9509, 0.25], ["S", "8f", 0, 0.3855, 0.5759]], "relaxed_in": "r²SCAN", "starting_structure": "a calculated one from the Open Quantum Materials Database"}, "values": {"mean_charges_e": {"Rb": 0.84, "Lu": 1.99, "Be": 1.67, "S": -1.5}, "mean_basin_volumes_Å3": {"Rb": 27.8, "Lu": 13.4, "Be": 2.2, "S": 33.2}}, "ground_state": {"method": "r²SCAN", "program": "our DFT code", "energy_above_hull_meV_per_atom": 19, "magnetic_order": "none"}, "run_times": {"this_property": ["Our DFT code, r²SCAN single point with Bader charges (12 atoms, 144 k-points): 45 s on 4 vCPUs (Intel Xeon)."]}}